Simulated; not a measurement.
{"formula": "BaCd2As2", "space_group": "P-3m1", "property": "lattice thermal conductivity", "of": {"temperature_K": 600}, "method": {"name": "the phonons' Boltzmann equation with three-phonon, four-phonon and isotope scattering, and wave-like tunnelling between branches, on forces from r²SCAN+rVV10", "program": "The DFT code, phono3py 4.13 and FourPhonon 1.3, with our own scripts for the force constants", "known_error": "In our tests near 300 K, some in PBEsol, crystals that were too anharmonic for this method or had imaginary modes came out at 0.3 to 4 times the measured value."}, "notes": ["The crystal is taken as perfectly ordered, and any mixing of its elements on one kind of site, as in a solid solution, would usually lower the conductivity, and greatly if their masses differ widely.", "Wavevectors q are in the reciprocal axes of the conventional cell."], "caution": "Some of these results are doubtful; see the notes after them.", "structure": {"cell": {"a": 4.521, "c": 7.688}, "sites": [["Ba", "1a", 0, 0, 0], ["Cd", "2d", "1/3", "2/3", 0.3708], ["As", "2d", "1/3", "2/3", 0.7367]], "relaxed_in": "r²SCAN+rVV10", "starting_structure": "a calculated one from the Materials Project"}, "values": {"conductivity_W_per_m_K": null}, "measured": ["The measured thermal conductivity of the lattice is 2.83 W/(m K), at about room temperature, by the laser-flash method, on a polycrystal (Kunioka et al., arXiv:1811.10867, 2018).", "Defects scatter too, so a real sample's value tends to lie below a perfect crystal's."], "ground_state": {"method": "r²SCAN+rVV10", "program": "dft", "energy_above_hull_meV_per_atom": 0, "magnetic_order": "none"}, "notes_on_the_results": {"notes": ["The conductivity isn't settled, since in displacements as large as thermal motion's at 600 K the cubic forces are 32.0% of the harmonic ones, and we trust force constants of the lattice at rest only up to 30%. Its phonons' widths are on average 5.8% of their frequencies. The fitted force constants give no imaginary phonon.", "The solution itself came to 1.75 W/(m K), as a mean over directions. That and the figures below may be far off, and count as no values. In our tests, crystals that were too anharmonic mostly came out at 0.4 to 0.9 times their measured conductivities, but CuI at 4 times. The force constants were fitted to the forces in 114 randomly displaced supercells, with Born charges found by perturbation theory with r²SCAN.", "By direction, the solution came to 1.93 W/(m K) in the plane of a and b, and 1.40 along c.", "The heat capacity is 1.51 MJ/(m³ K). In displacements as large as classical thermal motion's, the cubic forces are 32% of the harmonic ones. The strongest bonds set that figure, which says little of a loosely held atom. Over all the modes, most of which carry little heat, the phonons' widths are on average 5.8% of their frequencies. Four-phonon collisions make 16% of the scattering of those that carry the heat.", "Half of the heat is carried by phonons below 39 cm⁻¹, and nine tenths below 66, in a spectrum that reaches 193 and whose widest gap runs from 125 to 137. Half is carried by free paths of over 26 nm, in modes that hold 0.97% of the heat capacity. Half is carried by phonons that are faster than 1.9 km/s, and half by those that live longer than 13 ps. These medians follow whichever modes still carry the heat, so more scattering can raise them.", "By frequency, 14% of the heat is carried below 20 cm⁻¹, and from there, in steps of 10 cm⁻¹, the shares are 19, 19, 16, 16, 7, 3 and 1%, with 5% above 90. By branch, counted from the lowest at each wavevector, the first 6 carry 29, 26, 32, 4, 4 and 0%, and the other 9 together 5%.", "These are the 8 modes with the largest shares of the heat on this mesh of 2,601 wavevectors, each with its number of equivalent wavevectors, its frequency, speed and lifetime, and their joint share: branch 3 at q = (1/17, 0, 0), ×6, 20 cm⁻¹, 4.0 km/s, 34 ps, 4.2%; branch 3 at q = (0, 1/17, 1/9), ×6, 25 cm⁻¹, 3.6 km/s, 29 ps, 2.5%; branch 3 at q = (0, 0, 1/9), ×2, 18 cm⁻¹, 3.7 km/s, 64 ps, 2.4%; branch 3 at q = (1/17, 1/17, 1/9), ×12, 38 cm⁻¹, 3.7 km/s, 16 ps, 2.3%; branch 2 at q = (1/17, 0, 0), ×6, 12 cm⁻¹, 2.3 km/s, 57 ps, 2.3%; branch 1 at q = (1/17, 0, 0), ×6, 11 cm⁻¹, 2.2 km/s, 58 ps, 2.1%; branch 3 at q = (1/17, 1/17, 0), ×6, 34 cm⁻¹, 3.7 km/s, 22 ps, 1.8%; branch 2 at q = (1/17, 0, 1/9), ×6, 15 cm⁻¹, 2.2 km/s, 53 ps, 1.7%. The modes nearest Γ also stand for the longer waves that the mesh misses, so their shares, and those of the lowest frequencies, depend on the mesh. The four-phonon rates are sampled at random, so the lifetime and share of a mode that is scattered mostly that way can be far off.", "It would be 20% higher without four-phonon scattering, the same with one isotope of each element, and 1% lower by relaxation times, which treat every collision as resisting the flow. Tunnelling between modes gives 6% of it, or 0.11 W/(m K), which is left out of the shares of the heat above. Our own correction for the longest sound waves, which phono3py's mesh samples poorly, gives 9% of the conductivity. In grains of 100 nm, whose walls scatter every phonon, it is 1.30 W/(m K), or 74% as much. That includes 0.11 W/(m K) of tunnelling, which was calculated again with the walls' scattering added to the modes' widths. Of the heat in those grains, tunnelling aside, half is carried below 44 cm⁻¹ and nine tenths below 72, and the lowest three branches carry 82%. With tunnelling, the conductivity within such a grain is 1.46 W/(m K) along a, 1.46 along b and 0.98 along c. Tunnelling isn't calculated again for the mean values without four-phonon scattering and with one isotope of each element, but is held at 0.11 W/(m K).", "By the fitted force constants, the lowest optical mode at Γ is 58 cm⁻¹, moving the atoms mostly perpendicular to c, with 67% of its kinetic energy on Cd and 33% on As; and the lowest mode of the waves that double the cell, at A, is 32 cm⁻¹, moving the atoms mostly perpendicular to c, with 37% of its kinetic energy on Cd, 32% on Ba and 31% on As. Under 40 cm⁻¹ the fit can be off by tens of cm⁻¹, and can hide a weak instability. A mode can be low because its atoms are heavy, so these shares needn't show which atom is held most loosely.", "At 600 K its phonons are strongly damped. Heat then also shifts their frequencies, which is left out, and can change the value by a third or more.", "A separate calculation of its harmonic spectrum, by frozen waves, found no imaginary mode at its own wavevectors.", "The remaining notes are on the crystal's structure and ground state.", "Learned potentials relaxed some other structures of this formula and put them higher, and DFT didn't calculate them, so one may still be lower.", "At its size, the gap in r²SCAN+rVV10 is typically 20 to 40% too narrow, by our tests, and can be under half the real one."]}, "run_times": {"this_property": ["Drawing of randomly displaced supercells: 1 s on 4 vCPUs (AMD EPYC).", "r²SCAN+rVV10 single point, 74 runs: from 7 s to 30 s (both of those: 30 atoms, 2×2×2 k-mesh) on 16 vCPUs, summing to 14 min.", "r²SCAN+rVV10 single point, 44 runs: from 14 s (20 atoms, 2×2×2 k-mesh) to 26 s (20 atoms, 16 k-points) on 4 vCPUs (AMD EPYC), summing to 15 min.", "r²SCAN DFPT permittivity and Born charges with their ground state (5 atoms, 320 k-points, 845-point k-mesh for the density and further k-points of its own for the field's response): 3.6 min on 4 vCPUs (Intel Xeon Platinum 8259CL).", "phono3py and FourPhonon, phonon Boltzmann transport with three-phonon scattering and randomly sampled four-phonon processes, after a fit of force constants to given forces (5 atoms, 2,601 three-phonon q-points): 3.6 min on 16 vCPUs (AMD EPYC).", "Together these used 6.0 vCPU-hours."]}}